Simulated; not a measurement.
{"formula": "Ba2Pd(PO4)2", "space_group": "C2/m", "property": "refractive index and optical absorption", "method": {"name": "r²SCAN by independent particles, moved to HSE06's gap, without excitons, local fields, phonons or spin–orbit coupling", "program": "dft", "known_error": "In our tests on 54 crystals with direct gaps over 1.2 eV, it missed the refractive index measured below the gap by 3% on average, while Abbe numbers were about a quarter too high, and absorption near the edge was often only half the measured."}, "notes": ["If this gap lies between the filled and the empty d levels of Pd, excitations within that shell can absorb light far below it.", "The onsets share the error of HSE06's gap. We have no test on such crystals, and in our tests on nine compounds of Pd, Pt or Ir without moments, none an oxide, fluoride or chloride, HSE06 missed the measured gap by 0.3 eV on average, either way.", "Coordinates of k are in the reciprocal axes of the conventional cell.", "The remaining notes are on the crystal's structure and ground state.", "In our tests on compounds of Rh, Ir, Pd, Pt or Au with oxygen or a halogen, the gap in r²SCAN was typically 30 to 50% narrower than HSE06's, which may itself be too wide."], "caution": "Some of these results are doubtful; see the notes after them.", "values": {"refractive_index_at_long_wavelengths": 1.7, "electronic_permittivity": 2.9, "refractive_index_at_589_nm": 1.73, "refractive_index_at_589_nm_by_polarisation": {"at 14° from c": 1.66, "along b": 1.75, "at 29° from a": 1.76}, "birefringence_at_long_wavelengths": 0.088, "birefringence_at_589_nm": 0.102, "abbe_number": 40, "onset_of_direct_absorption_at_1_per_μm_eV": 4.29, "onset_above_band_gap_eV": 0.69, "onset_of_direct_absorption_at_10_per_μm_eV": 5.14, "direct_absorption_at_589_nm_per_μm": 0, "efficiency_of_an_ideal_solar_cell_0.5_μm_thick_by_direct_absorption_percent": 0.1}, "structure": {"cell": {"a": 12.248, "b": 5.196, "c": 6.91, "beta": 104.83}, "sites": [["Ba", "4i", 0.3283, 0, 0.2865], ["Pd", "2a", 0, 0, 0], ["P", "4i", 0.3644, 0, 0.7948], ["O", "4i", 0.2446, 0, 0.6555], ["O", "4i", 0.453, 0, 0.6777], ["O", "8j", 0.1274, 0.2597, 0.0649]], "relaxed_in": "r²SCAN", "starting_structure": "a calculated one, made by putting other elements into a structure from the Materials Project or the Crystallography Open Database and relaxing it with the learned potential PET-OMat"}, "ground_state": {"method": "r²SCAN", "program": "dft", "energy_above_hull_meV_per_atom": 6, "magnetic_order": "none"}, "notes_on_the_results": {"notes": ["Every transition is moved up by 1.67 eV, which makes the least direct gap 3.60 eV, as in HSE06. That is also its band gap.", "The transition across r²SCAN's least direct gap, at the zone-boundary point k = (0.5, 0.5, 0), is forbidden or nearly so: its Kane energy 2|p|²/m is under 0.01 eV. No transition at that point up to 3.0 eV higher has a mean Kane energy of 1 eV.", "Direct absorption that is under 1 per μm, but can still matter in a thick piece, begins at the least direct gap of 3.60 eV.", "Some polarisation reaches 1 per μm at 3.85 eV, but from 3.90 to 4.21 eV none does, and only at 5.85 eV do they all.", "Up to 11 eV, the mean ε₂, smoothed, has peaks of 1.5 at 5.3 eV, 1.9 at 7.2 eV, 0.89 at 8.2 eV and 2.7 at 10.5 eV.", "A weaker band lies below the main absorption, and the onset at 1 per μm may be either's."]}, "run_times": {"this_property": ["HSE06 single point with band energies (13 atoms, 48 k-points, bands at 1 k-point): 45 s on 16 vCPUs (AMD EPYC).", "r²SCAN single point with independent-particle optics, 2 runs (13 atoms, 100 k-points): 24 s (1 k-point for the optics, 35 empty bands) and 13 min (59 empty bands) on 4 vCPUs (Intel Xeon).", "Together these used 66 vCPU-minutes."]}}